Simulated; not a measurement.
{"formula": "La4Al3Si", "space_group": "Pmm2", "property": "phonon-limited electrical resistivity", "method": {"name": "An attempt at harmonic phonons and their coupling to the electrons by linear response in r²SCAN, without spin–orbit coupling, and then at the Boltzmann equation, whose result our own script scales to the converged plasma energy", "program": "dft", "known_error": "In our tests it gave 0.35 to 1.6 times the measured resistivities of 37 compounds, and typically 0.85 times."}, "notes": ["Spin fluctuations are left out, and if they are strong here they would add to the resistivity.", "The remaining notes are on the crystal's structure and ground state.", "r²SCAN can give a metal moments that are too large, or that the real one lacks, and can choose the wrong order."], "caution": "Some of these results are doubtful; see the notes after them.", "structure": {"cell": {"a": 4.249, "b": 4.643, "c": 11.692}, "sites": [["La", "1a", 0, 0, 0], ["La", "1b", 0, 0.5, 0.4991], ["La", "1c", 0.5, 0, 0.278], ["La", "1d", 0.5, 0.5, 0.7889], ["Al", "1a", 0, 0, 0.709], ["Al", "1b", 0, 0.5, 0.2012], ["Al", "1c", 0.5, 0, 0.5755], ["Si", "1d", 0.5, 0.5, 0.0737]], "relaxed_in": "r²SCAN", "starting_structure": "a calculated one from the Alexandria database"}, "values": {"resistivity_300K_microohm_cm": null}, "ground_state": {"method": "r²SCAN", "program": "dft", "energy_above_hull_meV_per_atom": 33, "magnetic_order": "antiferromagnetic"}, "notes_on_the_results": {"notes": ["No value is given. The ground state has moments, which a run in PBEsol didn't keep, and this calculation is of the crystal without them.", "The run's numbers follow all the same. They may be far off.", "The DFT code relaxed the crystal again in r²SCAN, where its volume is 0.2% smaller. Linear response gave its harmonic phonons and their coupling to the electrons, on a mesh that stands for a supercell 14 Å wide. The electrons' smearing of 0.4 eV, with which the phonons were calculated, can hide a weak charge-density wave. For the sums over the Fermi surface, the phonons and their coupling were interpolated onto a much denser mesh.", "By the Boltzmann equation, phonons give a perfect crystal 152 μΩ cm at 300 K, as the inverse of its mean conductivity. It is 96.8 along a, 162 along b and 311 along c.", "Carriers, in r²SCAN: a plasma energy of 2.01 eV, 0.81 states per eV per atom at the Fermi level, and a root mean square speed of 0.23 × 10⁶ m/s. The plasma energy is a root mean square over directions. It is 2.60 along a, 1.85 along b and 1.39 along c.", "Scattering: λ = 0.51, and λ_tr = 0.54 with each collision counted by how much it turns the current. Half of λ_tr comes from phonons under 9.4 meV. The lifetime, by Drude's formula, is 7.96 fs.", "In μΩ cm, the resistivity is 1207 λ_tr over the square of the plasma energy in eV, times 0.97 for how fully 300 K excites the phonons, and times 0.97 for the rest: the current favours the states that scatter least, and the bands change within kT of the Fermi level. With only the temperature and the phonons' excitation changed, as in Ziman's formula, it rises by 0.351% per K at 300 K, and falls to 30.1 μΩ cm at 77 K, where that formula errs high. Half of the resistivity at 77 K comes from phonons under 8.6 meV.", "The mean free path, weighted by the current, is 2.27 nm. That is so short that a real crystal's resistivity would begin to saturate, below this value. A square wire 8 nm wide along a, the best of three directions at right angles, would have 111 μΩ cm, if its walls scatter every electron diffusely. Wires in other directions may differ: in our two tests on cubic metals, they gave up to 7% more in NiAl, and about twice as much in ReO₃.", "By Drude's formula, the resistivity is scaled from the plasma energy on the Fermi surface's mesh to the converged one. The mean free path isn't scaled, and its change with the mesh isn't given. With an eighth of the points on the mesh for the Fermi surface, the resistivity comes out within 1%, and the wire's differs by under 1%. The full mesh's density of states is within 3% of the converged one. There were 2 runs, in which the phonons' mesh, the k-points and the Fermi surface's mesh stood for supercells of the following widths. At 12, 35 and 94 Å, the softest phonons depended much on their interpolation, and λ was 0.52. The run at 14, 28 and 111 Å gave this result. At q = (0, 0, 0.5), q = (0, 0.5, 0), q = (0, 0.5, 0.5), q = (0.5, 0, 0.5), q = (0.5, 0.5, 0) and q = (0.5, 0.5, 0.5) in the reciprocal axes of the cell that is given, where a distortion would double the primitive cell, the phonons are merely interpolated, so an instability there could be missed. Plainly interpolated, some phonons would be imaginary, and only their correction on a finer mesh of k-points makes them real, so λ is rougher than usual."]}, "run_times": {"this_property": ["r²SCAN single point, 2 runs (8 atoms): 11 s (36 k-points) and 94 s (384 k-points) on 4 vCPUs (Intel Xeon).", "r²SCAN relaxation (8 atoms, 168 k-points, 5 steps): 32 s on 16 vCPUs (Intel Xeon).", "r²SCAN DFPT electron–phonon coupling with its ground state, Boltzmann resistivity and Eliashberg equations, 2 runs (8 atoms): 20 min (243 k-points, 9-point q-mesh, 4,608-point fine k- and q-mesh) and 23 min (96 k-points, 12-point q-mesh, 6,144-point fine k- and q-mesh) on 60 vCPUs (Intel Xeon).", "Together these used 42 vCPU-hours."]}}